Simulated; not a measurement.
{"formula": "Li2LaYSe4", "space_group": "P2/m", "property": "relaxed structure and formation energy", "method": {"name": "r²SCAN", "program": "dft", "known_error": "On compounds other than oxides and halides in our tests, it missed measured formation enthalpies by 0.06 eV per atom and volumes by 1.6% on average. Its competing phases and elements may have used any of our builds. Put on one zero, their energies agreed within 0.13 meV per atom in nine of ten, but about one magnetic run in fifty ended in another state."}, "notes": ["A learned potential took the relaxation's first steps, and DFT finished it. No distortion of lower symmetry was looked for, except any that an order of spins or orbitals brings, so the crystal may be unstable against one.", "The hull is built from a list of measured and predicted phases of these elements, in the same method. Most of those were relaxed by a learned potential and then loosely by DFT, which in a few left the potential's cell as it was.", "In our tests the cohesive energies of 22 transition metals missed by 0.4 eV per atom on average, and a compound carries its elements' errors in proportion.", "A label such as Li1 counts that element's sites, in the structure's order.", "Our list of phases has no other structure of this formula, so none was compared.", "The gap in r²SCAN is typically 20 to 30% too narrow, by our tests."], "values": {"formation_energy_eV_per_atom": -1.956, "energy_above_hull_meV_per_atom": 26, "cohesive_energy_eV_per_atom": 4.62, "band_gap_eV": 2.04, "gap_is_direct": false, "least_direct_gap_eV": 2.06, "density_g_per_cm3": 4.69, "volume_Å3_per_atom": 24.67, "magnetic_order": "none", "dimensions_of_bonding": 3, "is_polar": false, "nearest_neighbours_Å": {"Li–Se": 2.84, "Y–Se": 2.87, "La–Se": 2.98}, "neighbours": {"Li1": "6 Se (4 at 2.93 and 2 at 2.96 Å) [LiSe₆ octahedron, angles 85 to 95°]", "Li2": "6 Se (2 at 2.84 and 4 at 2.85 Å) [LiSe₆ octahedron, angles 86 to 94°]", "La": "6 Se (4 at 2.98 and 2 at 2.99 Å) [LaSe₆ octahedron]", "Y": "6 Se (2 at 2.87 and 4 at 2.89 Å) [YSe₆ octahedron]", "Se1": "3 Li (2 at 2.85 and 1 at 2.96 Å), 1 Y at 2.87 Å and 2 La at 2.98 Å", "Se2": "3 Li (1 at 2.84 and 2 at 2.93 Å), 2 Y at 2.89 Å and 1 La at 2.99 Å"}, "lowest_mixture_of_other_formulas": [{"formula": "LiYSe2", "space_group": "R-3m", "share_of_atoms": 0.5, "formation_energy_eV_per_atom": -1.961, "structure_is_from": "the Materials Project"}, {"formula": "La2Se3", "space_group": "Pnma", "share_of_atoms": 0.312, "formation_energy_eV_per_atom": -2.348, "structure_is_by_analogy": true}, {"formula": "Li2Se", "space_group": "Fm-3m", "share_of_atoms": 0.188, "formation_energy_eV_per_atom": -1.429, "structure_is_from": "the Materials Project"}], "energy_above_that_mixture_meV_per_atom": 26}, "structure": {"cell": {"a": 6.945, "b": 4.18, "c": 7.254, "beta": 110.38}, "sites": [["Li", "1a", 0, 0, 0], ["Li", "1f", 0, 0.5, 0.5], ["La", "1e", 0.5, 0.5, 0], ["Y", "1g", 0.5, 0, 0.5], ["Se", "2m", 0.2423, 0, 0.7355], ["Se", "2n", 0.2468, 0.5, 0.2593]], "relaxed_in": "r²SCAN", "before_relaxation": {"source": "a calculated one from the Alexandria database", "space_group": "P2/m", "cell": {"a": 6.939, "b": 4.189, "c": 7.26, "beta": 110.36}, "sites": [["Li", "1a", 0, 0, 0], ["Li", "1f", 0, 0.5, 0.5], ["La", "1e", 0.5, 0.5, 0], ["Y", "1g", 0.5, 0, 0.5], ["Se", "2m", 0.2411, 0, 0.7362], ["Se", "2n", 0.245, 0.5, 0.2583]]}}, "notes_on_the_results": {"notes": ["Through its 6 Se, Li1 shares edges with 6 Li, 4 La and 2 Y, and corners with 6 Y. Through its 6 Se, Li2 shares edges with 6 Li, 2 La and 4 Y, and corners with 6 La. Through its 6 Se, La shares edges with 6 Li, 2 La and 4 Y, and corners with 6 Li. Through its 6 Se, Y shares edges with 6 Li, 4 La and 2 Y, and corners with 6 Li.", "The formation energy is relative to bcc Li, double hcp La, hcp Y (ferromagnetic in r²SCAN, unlike the real metal; the moments lower that metal by about 40 meV per Y atom) and trigonal Se.", "No moments survive from a start with parallel spins.", "The band gap is indirect, from Γ to the zone-boundary point k = (0.5, 0.5, −0.5). The least direct gap lies at Γ. Here k is in the reciprocal axes of the conventional cell."]}, "run_times": {"relaxation_and_ground_state": ["The learned potential PET-MAD, first guess at the structure, which DFT may not use (8 atoms): 11 s on 4 vCPUs (AMD EPYC).", "r²SCAN single point (8 atoms, 48 k-points, spin-polarised): 11 s on 4 vCPUs (Intel Xeon).", "r²SCAN relaxation, 2 runs (8 atoms, 48 k-points): 13 s (4 steps) and 14 s (5 steps) on 4 vCPUs (Intel Xeon).", "r²SCAN relaxation (8 atoms, 200 k-points, 4 steps): 13 s on 16 vCPUs (Intel Xeon).", "r²SCAN single point with band energies, 2 runs (8 atoms, 48 k-points): 7 s (bands at 10 k-points) and 16 s (bands at 114 k-points) on 4 vCPUs (Intel Xeon).", "Together these used 8.3 vCPU-minutes."]}}